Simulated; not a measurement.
{"formula": "Si3N4", "space_group": "P6_3/m", "property": "point defect", "of": {"defect": "S on N's site", "site": ["N", "2c", "1/3", "2/3", 0.25]}, "method": {"name": "r²SCAN supercell at one k-point, searched from several starting structures in PBEsol, corrected for its size, and set against HSE06's band edges, with the energies of the states that are stable or nearly so from a larger supercell of 168 atoms", "program": "VASP 6.6.1, with our DFT code for the band edges and the permittivity, and pydefect 0.10.1 for the correction", "known_error": "Twenty donors' levels were 0.15 eV from measured ones on average, but the seven deeper than 0.1 eV were 0.4 off and the worst 1.4; formation energies were 0.5 eV off for Schottky and Frenkel pairs, nearly all in halides, and a like calculation of neutral oxygen vacancies was 0.8 eV off; those tests had no larger supercell."}, "notes": ["N₂ is taken as no richer than at 1000 K and 1 bar, and all else is at 0 K.", "Only the nearest neighbours are listed, so longer bonds may be left out. An element's sites are numbered in the order in which the structure lists them. HSE06 often makes so wide a gap too narrow, by a few tenths of an eV or, in the widest, by over 2 eV, so levels may lie further from one edge or both than is given, and one just inside the true gap may be missed. The edges' error also passes into the formation energies of charged states, and of those with a shallow or localised carrier.", "The remaining notes are on the crystal's structure and ground state.", "The gap in r²SCAN is typically 20 to 30% too narrow, by our tests."], "structure": {"cell": {"a": 7.606, "c": 2.906}, "sites": [["Si", "6h", 0.1755, 0.4061, 0.25], ["N", "2c", "1/3", "2/3", 0.25], ["N", "6h", 0.3303, 0.2991, 0.25]], "relaxed_in": "r²SCAN", "starting_structure": "a measured one from the Crystallography Open Database"}, "values": {"host_band_gap_eV": 5.77, "stable_charges": [1, -1], "transition_levels": [{"charges": "+1/-1", "above_valence_band_eV": 3.95, "below_conduction_band_eV": 1.82}], "formation_energy_with_fermi_level_at_valence_band_top_eV": {"+1": 0.21, "0": 4.34, "-1": 8.11}, "formation_energy_with_fermi_level_in_mid_gap_eV": 3.1, "growth_for_these_energies": {"favours_the_defect": "most", "chemical_potentials_from_elements_at_0_K_eV": {"S": -1.14, "N": -2.25}, "in_equilibrium_with": ["elemental Si", "solid SiS₂ from the Materials Project"]}, "capture_of_a_carrier": {"charge_before": -1, "captures": "hole", "zero_phonon_line_eV": 3.77, "relaxation_energy_eV": 1.15, "mean_phonon_energy_meV": 72, "huang_rhys_factor": null, "classical_barrier_to_nonradiative_capture_eV": 1.5, "emission_peak_if_radiative_eV": 2.62, "emission_width_at_300_K_eV": 0.72}}, "ground_state": {"method": "r²SCAN", "program": "our DFT code", "energy_above_hull_meV_per_atom": 0, "magnetic_order": "none"}, "notes_on_the_results": {"notes": ["Charges from +1 to −1 were calculated, in a supercell of 84 atoms whose images lie 9.6 Å apart. There, at one mean-value k-point, away from Γ, VASP relaxed 27 defect structures with PBEsol, and then, with r²SCAN, the best at each charge that the defect held. A relaxation stops, often at its first step in the second functional, once it is predicted to gain under 4 meV more in the first or 8 meV in the second, and that gain is counted. One that runs out of steps may have up to 50 meV left. The size correction (after Kumagai and Oba) uses a static permittivity of 7.7. Each of two sites of N had its own search through the charges. The numbers here are for the site N1, on which the defect costs least in r²SCAN, to within 0.05 eV, at a charge of −1.", "Aligned by the mean electrostatic potential, HSE06's valence-band top lies 0.68 eV below r²SCAN's, and its conduction-band bottom 0.11 eV above r²SCAN's, whose gap is 4.98 eV with the supercell's settings. Unless it is said below, a deep level stays put while those edges move, so its depth changes by that edge's shift.", "With r²SCAN, VASP also relaxed the states that are stable or nearly so in a larger supercell, of 168 atoms whose images lie 13.2 Å apart, and corrected them likewise. That changed their energies by +0.02 eV at +1, +0.03 eV at 0 and +0.05 eV at −1. The results include those changes, while the structures, the relaxation that follows a capture and any other state's energy are the first cell's. Counting from the valence-band top, the first cell alone gave (+1/−1) at 3.94 eV.", "The level (+1/−1) takes more than one electron at once (negative U), and there the charge 0 lies 0.18 eV higher.", "At a charge of +1, it has 3 Si at 2.09 Å, where N had 3 Si at 1.73 Å. At a charge of −1, it has 2 Si at 2.05 Å, where N had 3 Si at 1.73 Å, and one Si atom has moved 1.6 Å away from the defect's site.", "At a charge of −1 the defect can capture a hole from the valence-band top, which frees 3.77 eV. The atoms then move, by 9.5 amu^½ Å in mass-weighted distance, and give 1.15 eV to phonons, so the emission peaks at 2.62 eV. Of that relaxation, 0.19 eV is the correction for the cell's size, mostly for the ions' polarisation beyond it. The motion and its forces are only those within the cell. By the forces that set off that motion, the phonons' mean energy is 72 meV, and so the Huang–Rhys factor is 16. That makes the band 0.68 eV wide at half its height in the cold, and 0.72 eV at 300 K. The two states' parabolas cross 1.5 eV up, which is the classical barrier to capture without light. Any error in HSE06's gap passes into these energies. This capture is at the level (0/−1), 3.77 eV above the valence-band top and 2.00 eV below the conduction-band bottom. That isn't among the levels above, since the state at a charge of 0 misses being stable by 0.18 eV where it comes nearest. In that state, with one unpaired electron and 54% of the atoms' spin on one Si, it has 2 Si at 2.03 Å, where N had 3 Si at 1.73 Å, and one Si atom has moved 1.2 Å away from the defect's site. Stiff modes rule the phonons' mean energy, and far softer ones the atoms' motion, so that Huang–Rhys factor can't be trusted. The hole is taken from its band's edge, though by this method it first traps itself in this crystal, by 0.16 eV, which would lower the zero-phonon line by as much. In our tests in GaN, this method's emission peaks were 0.15 to 0.9 eV too low.", "The levels on the other site are only for information, and are from r²SCAN's energies in the first supercell, counted from HSE06's valence-band top. On N2 it costs 0.26 eV more in mid-gap, and has (+1/−1) at 4.22 eV; (−1/−2) at 4.30 eV; (−2/−3) at 4.62 eV."]}, "run_times": {"this_property": ["Our DFT code, r²SCAN single point (14 atoms, 72 k-points): 5 s on 4 vCPUs (AMD EPYC).", "Our DFT code, HSE06 single point with band energies (14 atoms, 63 k-points, bands at 6 k-points): 34 s on 16 vCPUs (AMD EPYC).", "Our DFT code, r²SCAN single point with band energies (14 atoms, 160 k-points, bands at 4 k-points): 6 s on 4 vCPUs (AMD EPYC).", "Our DFT code, r²SCAN DFPT Γ-point phonons, permittivity and Born charges with their ground state (14 atoms, 72 k-points, 72-point k-mesh for the density and further k-points of its own for the field's response): 18 s on 16 vCPUs (AMD EPYC).", "pydefect, finite-size charge corrections, 30 runs: 2 s each on 4 vCPUs (Intel Xeon), summing to 60 s.", "Its runs, timed or not, include those on the perfect crystal, and any on an element, but not those behind its hull of competing phases."]}}